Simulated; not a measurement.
{"property": "migration barrier of a dopant or an impurity", "host": "GaAs", "host_structure": "zinc-blende", "guest": "Mn", "defect": "interstitial Mn", "charge": 1, "unpaired_electrons": 4, "choice_of_charge": "A rough first look in r²SCAN tried the charges +2, +1 and 0. This one was taken as the lowest of those over part of the gap. It needn't be the stable one at a given Fermi level.", "definition": "The highest point of the lowest path that was found on which the guest can travel without end in at least one direction, counted from the defect's lowest form (a form is a relaxed local minimum), at a fixed charge and spin. As for diffusion in equilibrium, the path needn't pass through that form, though a guest that starts there has to get out of it first. The guest may take a host atom's site while that atom stays beside it (within 3.3 Å for the lowest form, unless the path has a lower one, and about 4.7 Å on the way, or 0.3 Å more in the larger cell). It leaves out the energy to form the defect, and any trapping at others.", "method": "Plane-wave PAW DFT in our DFT code, on the host's r²SCAN lattice, with the supercell fixed and all atoms free. Forms were relaxed from many starts and joined by climbing-image elastic bands, in r²SCAN at 420 eV, in 64 sites with 2×2×2 k-points. The search then went on from its low forms and hops in 216 sites with one mean-value k-point. In all it took 88 relaxations and 35 bands in r²SCAN. r²SCAN's barrier is from single points on the deciding structures, at 520 eV with 2×2×2 k-points. HSE06's adds to each of those the change from r²SCAN to HSE06 in the 64-site cell, where both relaxed the forms and the bands. HSE06 had no search of its own. The number of unpaired electrons was held, and a path on which it changes could be lower. A charged cell has a uniform background, and no correction, which would nearly cancel in a barrier. There is no zero-point, thermal, spin–orbit or added dispersion term.", "known_errors": "Against measured barriers of interstitials, r²SCAN missed 13 in covalent semiconductors, mostly silicon, by 0.11 eV on average (at worst 0.75 too low); 5 of H, Li and He in TiO₂, SnO₂ and In₂O₃ by 0.42 eV on average (at worst 1.15 too low); and 10 loosely measured ones, most in nitrides, by 0.43 eV on average (at worst 1.15 too low). HSE06 did about as well. None was of a halogen or in HfO₂, ZrO₂ or Al₂O₃, and a measured barrier can include trapping or be along a harder direction. The search can miss a lower form or path. A second one, with other random starts and twice the effort, moved 3 of 97 barriers by over 0.1 eV. VASP, on the same structures, came within 0.02 eV of 18 r²SCAN barriers of closed-shell defects in hosts with a gap, on average, and 0.11 at worst.", "migration_barrier_eV": {"r2SCAN": 0.32, "HSE06": 0.33}, "r2SCAN_barrier_is_for_travel": "in all three dimensions", "directions": {"about": "These are r²SCAN's as relaxed, and those by extent count from form A. Directions and planes are in the conventional cell, and stand for their equivalents, which together may span more dimensions than one path does. All but the lowest had a lighter search, and so are upper bounds.", "r2SCAN_barriers_by_extent_of_travel_eV": {"in all three dimensions": 0.3}}, "path": {"about": "Structures and energies here are r²SCAN's as relaxed, before the final single points, and energies count from form A. A letter stands for all of a form's copies by symmetry, and a hop may be taken either way. Up to five of the lowest forms are listed, with those on the path. Other atoms than those named may lie well off their sites.", "forms": {"A": {"r2SCAN_energy_eV": 0.0, "is": "Mn between the sites. Nearest to the guest are 2 As at 2.42 to 2.45 Å, 1 Ga at 2.44 Å, 2 As at 2.71 Å and 4 Ga at 2.98 to 2.99 Å."}, "B": {"r2SCAN_energy_eV": 0.1, "is": "Mn between the sites. Nearest to the guest are 4 As at 2.45 to 2.54 Å and 6 Ga at 2.89 to 2.92 Å."}, "C": {"r2SCAN_energy_eV": 0.12, "is": "Mn between the sites. Nearest to the guest are 1 Ga at 2.42 Å, 3 Ga at 2.67 Å and 6 As at 2.80 to 2.91 Å."}, "D": {"r2SCAN_energy_eV": 0.6, "is": "Mn on a site of Ga, with a displaced Ga atom 2.5 Å from it. Nearest to the guest are 1 Ga at 2.46 Å and 4 As at 2.46 to 2.52 Å."}}, "hops": [{"hop": 1, "between": ["A", "C"], "largest_moves": "Mn by 2.1 Å", "r2SCAN_energies_along_it_eV": [0.01, 0.1, 0.23, 0.3, 0.18, 0.09], "is_the_highest": true, "its_moments_or_occupations_change_on_the_way": true}], "a_sequence_of_hops_that_repeats": [1, 1], "at_the_highest_saddle": "Nearest to the guest are 1 Ga at 2.37 Å, 3 As at 2.48 to 2.58 Å and 2 Ga at 2.63 Å."}, "r2SCAN_as_relaxed_by_sites_in_the_supercell_eV": {"64": 0.32, "216": 0.3, "64, for the larger cell's form and saddle": 0.32}, "structures": {"about": "The cells are the host's r²SCAN ones. The atoms are those within 4.5 Å of the guest, in Å from it, as r²SCAN relaxed them. The saddle needn't lie beside the lowest form.", "space_group": "F-43m (216)", "conventional_cell_ang": [[5.667, 0.0, 0.0], [0.0, 5.667, 0.0], [0.0, 0.0, 5.667]], "supercell_ang": [[0.0, 0.0, 17.001], [17.001, 0.0, 0.0], [0.0, 17.001, 0.0]], "lowest_form": ["Mn 0.00 0.00 0.00", "As -1.59 -1.59 0.88", "Ga 0.02 0.02 2.44", "As 1.61 1.61 0.90", "As 1.41 -1.40 -1.84", "As -1.40 1.41 -1.84", "Ga -0.05 -2.94 -0.49", "Ga -2.94 -0.05 -0.49", "Ga 2.95 0.07 -0.48", "Ga 0.07 2.95 -0.48", "Ga 0.01 0.01 -3.33", "As -1.41 1.43 3.81", "As 1.43 -1.41 3.81"], "highest_saddle": ["Mn 0.00 0.00 0.00", "Ga 0.86 0.85 -2.04", "As -0.73 2.35 -0.35", "As 2.35 -0.73 -0.35", "As -0.62 -0.62 2.43", "Ga -2.21 0.92 1.08", "Ga 0.93 -2.21 1.08", "Ga -2.01 -2.02 -1.82", "As -0.63 -0.63 -3.32", "As -3.46 -0.59 -0.40", "As -0.59 -3.46 -0.40", "Ga 0.80 3.67 1.05", "Ga 3.68 0.80 1.05", "As 2.22 2.22 2.42", "Ga 0.81 0.81 3.85"]}, "warnings_in_any_run_including_those_set_aside": {"cutoff_below_recommended": "The cutoff of 420 eV is below the recommended 500 eV.", "changed_orbitals": "An atom's p, d or f electrons moved to other orbitals or atoms between two SCF runs.", "neb_electronic_states": "The barrier may be based on energies from two different electronic states.", "neb_end_point": "The first end point has a residual force of 0.0599 eV/Å, so the barrier from this end point is underestimated."}, "run_times": ["a first look at one charge, with several r²SCAN relaxations side by side, in our DFT code (65 atoms): 2,649 s on 16 vCPUs (AMD EPYC).", "a stretch of the search, which is many r²SCAN relaxations and elastic bands, in our DFT code, 5 runs (65 to 217 atoms): 4,883 to 6,799 s each on 32 vCPUs (AMD EPYC, Intel Xeon).", "r²SCAN single point, in our DFT code, 4 runs (65 atoms): 79 to 208 s each on 16 vCPUs (AMD EPYC).", "r²SCAN single point, at the higher cutoff and on the finer mesh, in our DFT code, 4 runs (217 atoms): 590 to 912 s each on 32 vCPUs (AMD EPYC).", "relaxations in r²SCAN and then in HSE06, in our DFT code, 3 runs (65 atoms): 1,132 to 1,268 s each on 16 vCPUs (AMD EPYC).", "elastic bands in r²SCAN and then in HSE06, with their ends' relaxations, in our DFT code, 2 runs (65 atoms): 2,066 to 2,302 s each on 32 vCPUs (AMD EPYC, Intel Xeon).", "HSE06 single point, in our DFT code (65 atoms): 748 s on 16 vCPUs (AMD EPYC)."]}